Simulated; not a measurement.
{"formula": "Pt3Cu4", "space_group": "R-3", "property": "plasma frequency and Fermi velocity", "method": {"name": "r²SCAN", "program": "The DFT code and BoltzTraP2 26.3.1", "known_error": "In our tests on 28 metals, its plasma frequencies missed the measured ones by 13% in the median and were mostly too high, most of all in the magnets Fe and FeSn, at 1.7 and 2.6 times the measured."}, "notes": ["The sums over the Fermi surface are at 300 K, without spin–orbit coupling. The plasma frequency is Drude's, unscreened. All electrons are taken to have one mean free path λ, which isn't calculated. Correlations that make electrons heavier are left out."], "caution": "Some of these results are doubtful; see the notes after them.", "values": {"plasma_frequency_eV": 4.63, "rms_fermi_velocity_1e5_m_per_s": 4.07, "resistivity_times_mean_free_path_1e-16_ohm_m2": 12.4, "lowest_plasma_frequency_eV": 4.55, "highest_plasma_frequency_eV": 4.79, "resistivity_times_mean_free_path_along_best_axis_1e-16_ohm_m2": 12.2, "resistivity_times_mean_free_path_along_worst_axis_1e-16_ohm_m2": 12.5}, "structure": {"cell": {"a": 11.113, "c": 5.158}, "sites": [["Pt", "18f", 0.0475, 0.2392, 0.1585], ["Cu", "3a", 0, 0, 0], ["Cu", "3b", 0, 0, 0.5], ["Cu", "18f", 0.0452, 0.2304, 0.6576]], "relaxed_in": "r²SCAN", "starting_structure": "a calculated one from the Alexandria database"}, "ground_state": {"method": "r²SCAN", "program": "dft", "energy_above_hull_meV_per_atom": 40, "magnetic_order": "none"}, "notes_on_the_results": {"notes": ["The plasma frequency is 4.55 eV in the ab plane and 4.79 along c, with a root mean square of 4.63. On their own k-mesh, these sums have 0.65 states per eV and atom at the Fermi level.", "The resistivity times λ is 12.5 × 10⁻¹⁶ Ω m² in the ab plane and 12.2 along c, with a harmonic mean of 12.4.", "These figures aren't quite converged: between the two densest k-meshes that were used, the lowest, the middle and the highest plasma frequency differ by 0.14, 0.14 and 0.14 eV, and their root mean square by 3%.", "A check of the slopes at some points suggests that the interpolation makes the plasma frequency about 3% too low."]}, "run_times": {"this_property": ["r²SCAN single point with band energies, 39 runs (14 atoms, 288 k-points): from 12 s (bands at 86 k-points) to 87 s (bands at 320 k-points) on 16 vCPUs (Intel Xeon), summing to 34 min.", "BoltzTraP2, band interpolation and Boltzmann transport, 4 runs (14 atoms, 11 bands): from 15 s (86 irreducible k-points) to 36 s (1,462 irreducible k-points) on 4 vCPUs (Intel Xeon), summing to 93 s.", "BoltzTraP2, band interpolation and Boltzmann transport, 2 runs (14 atoms, 11 bands): 68 s (4,123 irreducible k-points) and 10 min (13,063 irreducible k-points) on 32 vCPUs (Intel Xeon).", "Together these used 15 vCPU-hours."]}}